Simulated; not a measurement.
{"formula": "LaAu2ZnSi", "space_group": "I-4m2", "property": "orbital make-up of the electronic states", "method": {"name": "r²SCAN, with Löwdin's projections of the states", "program": "our DFT code", "known_error": "In our tests on 61 crystals, our DFT code and VASP agreed within 0.05 eV on a centre and 1 point on a share nine times in ten, but another choice of orbitals often changes a share by 10 to 60% of itself, and typically moves a centre by 0.1 eV, or by 0.3 for an early metal's d and 0.7 for a metal's p."}, "notes": ["Our DFT code projects the states on free atoms' orbitals, made orthogonal by Löwdin's method, and our own script averages over energy, so counts and shares are approximate.", "A shell's centre is the mean energy of the middle 80% of its filled states, over all its element's atoms, and its marks are the means around their 10% and 90% points. Its count includes its share of the bonds, so a formally empty shell has one too.", "In our tests against measurement (in arXiv:1505.05245 and arXiv:2007.11150), r²SCAN put the d states of Zn and Cd 1.6 to 3.2 eV too high.", "Energies are from the Fermi level, and states are counted down to −12 eV, or −17 for La 5d, Zn 3d and Si 3p. A shell may have gaps between its marks, so its centre is a mean and needn't be a level. Weight in a distant band can pull a mark far out, and the centre too.", "Densities of states are of both spins, and are converged to about 5%, except beside narrow peaks and in dips. Those at the Fermi level are averaged over about 0.1 eV, so beside a steep edge they take in its tail.", "The rest of the states lies in shells that aren't named, such as most elements' outer s, or in no orbital, as between the atoms. Most metals' empty p shells aren't projected on, so their neighbours' counts and shares take in part of that weight.", "The d shell of La is wide enough to take in part of the neighbours' states, so its weight in the filled states and at the Fermi level can be too high.", "The f shell of La is empty in the free atom, so its count is mixed in from other states, and its weight in the filled states and at the Fermi level depends much on the projection.", "These states are calculated without spin–orbit coupling, which would split Au 5d."], "structure": {"cell": {"a": 4.403, "c": 10.494}, "sites": [["La", "2a", 0, 0, 0], ["Au", "4e", 0, 0, 0.3688], ["Zn", "2c", 0, 0.5, 0.25], ["Si", "2d", 0, 0.5, 0.75]], "relaxed_in": "r²SCAN", "starting_structure": "a calculated one from the Open Quantum Materials Database"}, "values": {"filled_shells": {"La 5d": {"electrons_per_atom": 2.3, "centre_eV": -2.55, "lower_mark_eV": -7.1, "upper_mark_eV": -0.3}, "La 4f": {"electrons_per_atom": 0.2, "centre_eV": -1.88, "lower_mark_eV": -5.9, "upper_mark_eV": -0.2}, "Au 5d": {"electrons_per_atom": 9.6, "centre_eV": -5.38, "lower_mark_eV": -6.9, "upper_mark_eV": -3.8}, "Zn 3d": {"electrons_per_atom": 10.0, "centre_eV": -7.71, "lower_mark_eV": -7.9, "upper_mark_eV": -6.4}, "Si 3p": {"electrons_per_atom": 3.2, "centre_eV": -3.49, "lower_mark_eV": -7.2, "upper_mark_eV": -0.7}}, "states_at_the_fermi_level_per_eV_per_atom": 0.39, "mean_states_per_eV_per_atom_in_ranges_from_the_fermi_level": {"−1.5 to 0 eV": 0.45, "−0.3 to 0 eV": 0.41, "0 to 0.3 eV": 0.38, "0 to 1.5 eV": 0.39}, "shares_at_the_fermi_level_percent": {"La 5d": 41, "Si 3p": 14, "Au 5d": 7, "La 4f": 5, "the rest": 32}, "states_at_the_fermi_level_per_eV_per_atom_of_its_element": {"La 5d": 0.8, "La 4f": 0.1, "Au 5d": 0.069, "Zn 3d": 0.008, "Si 3p": 0.26}}, "ground_state": {"method": "r²SCAN", "program": "our DFT code", "energy_above_hull_meV_per_atom": 52, "magnetic_order": "none"}, "notes_on_the_results": {"notes": ["Within 1.5 eV of the Fermi level the density of states, per eV and atom and averaged over about 0.1 eV, is highest (0.52) at −1.20 eV. Within 1.5 eV of the Fermi level it is lowest (0.30) at +1.20 eV."]}, "run_times": {"this_property": ["Our DFT code, r²SCAN single point with density of states (5 atoms, 9×9×9 k-mesh, 16×16×16 k-mesh for the density of states): 67 s on 4 vCPUs (Intel Xeon)."]}}